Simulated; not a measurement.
{"formula": "Na2SrOsO6", "space_group": "P2_1/c", "property": "Mössbauer parameters", "of": {"nucleus": "189Os"}, "method": {"name": "r²SCAN", "program": "dft", "known_error": "These runs use's own PAW data, which differ from the ground state's."}, "notes": ["The parameters are for atoms at rest. Velocities are for the γ ray of 36.2 keV. The coupling is eQVzz, for the ground level's tabulated quadrupole moment Q of +860 mb (Stone, IAEA, INDC(NDS)-0833, 2021).", "The isomer shift is against a source of ¹⁸⁹Ir, from the density at the nucleus by a straight line that is fitted to the measured shifts of 5 sites. So few sites, none of them in an alloy, make the known error itself unsure, and three of them are complex ions, which we calculated in salts of our own choice. We haven't compared this nucleus's calculated couplings with measured ones.", "Spin–orbit coupling is left out, which can move the gradients at and beside Os. In our tests it moved some heavy elements' by next to nothing, and Bi's in Bi₂Se₃ by over half.", "The remaining notes are on the crystal's structure and ground state.", "The gap in r²SCAN is typically 20 to 30% too narrow, by our tests."], "values": {"sites": {"Os": {"isomer_shift_mm_per_s": -2.82, "quadrupole_coupling_mm_per_s": -3.05, "Vzz_1e21_V_per_m2": -4.28, "asymmetry": 0.38, "Vzz_axis": "towards a neighbouring O"}}}, "structure": {"cell": {"a": 5.593, "b": 5.93, "c": 9.835, "beta": 124.3}, "sites": [["Na", "4e", 0.2264, 0.0468, 0.7343], ["Sr", "2a", 0, 0, 0], ["Os", "2d", 0.5, 0, 0.5], ["O", "4e", 0.1834, 0.1567, 0.4608], ["O", "4e", 0.2765, 0.7407, 0.42], ["O", "4e", 0.3994, 0.0712, 0.2904]], "relaxed_in": "r²SCAN", "starting_structure": "a calculated one from the Alexandria database"}, "ground_state": {"method": "r²SCAN", "program": "dft", "energy_above_hull_meV_per_atom": 24, "magnetic_order": "none"}, "notes_on_the_results": {"notes": ["By Löwdin's projections in the DFT code, Os's d orbitals hold 5.34 electrons, and dxy + dx²−y² − (dxz + dyz)/2 − dz² is +0.01, with z along the axis of Vzz. These counts move charge from anions to cations, so they compare only between sites with like neighbours, and to about 0.03 electron. A positive imbalance makes Vzz more positive, but uneven p orbitals, which aren't counted, often outweigh it."]}, "run_times": {"this_property": ["r²SCAN single point with electric field gradients (20 atoms, 150 k-points): 20 s on 4 vCPUs (Intel Xeon).", "r²SCAN single point (20 atoms, 150 k-points): 13 s on 16 vCPUs (AMD EPYC).", "Together these used 4.8 vCPU-minutes."]}}